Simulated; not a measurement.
{"property": "core-level binding energies and their shifts (XPS)", "surface": "hydroxylated bixbyite Y₂O₃(111), with 3.1 bridging OH per nm²", "species": "What this step leaves on the surface.", "step": "First ligand exchange, on hydroxylated bixbyite Y₂O₃(111), with 3.1 bridging OH per nm²: HfCl₄ binds at O–H and loses Cl as HCl", "equation": "O–H* + HfCl₄ → O–HfCl₃* + HCl", "notation": "A star marks what is bound to the surface.", "molecules": ["HfCl₄, hafnium tetrachloride", "HCl, hydrogen chloride"], "structure_from": "r²SCAN+rVV10 in our DFT code relaxed it, after a search with a learned potential. In that functional the step's energy is -1.67 eV, where a negative one is downhill. That doesn't show that the step occurs, and the product may have lower forms.", "series": ["Core levels after a step on several surfaces: HfCl₄ binds at X–H and loses Cl as HCl, changing the surface", "Core levels after a step on hydroxylated bixbyite Y₂O₃(111), with 3.1 bridging OH per nm²: MCl₄ binds at O–H and loses Cl as HCl, changing the central atom M", "Core levels after a step on hydroxylated bixbyite Y₂O₃(111), with 3.1 bridging OH per nm²: HfL₄ binds at O–H and loses L as HL, changing the ligand L"], "slab": "The slab was cut from the bulk crystal, with 3 trilayers, of which the lowest is held. Water was split on it, at places that were sought with the learned potential PET-MAD and ranked in r²SCAN+rVV10. Its back has the same ending, which is held too. Here its cell has 78 O, 48 Y, 11 H, Hf and 3 Cl in all, on 1.94 nm², which makes 0.52 of the added species per nm².", "definition": "A binding energy is the energy that takes one electron out of that atom's core shell, with the other electrons relaxed and the nuclei held, as in the main line of an X-ray photoelectron spectrum (XPS). It counts from the clean face's vacuum level, with the substrate's own lines held where they are on the clean face, as spectra are aligned in practice. A measured spectrum counts from the sample's Fermi level, and so lies several eV lower, so it's the distances between the lines here, the substrate's included, that compare with one. A shift is this line less the other, so that a positive one is a higher binding energy. Its initial-state part is the change in the depth of the shell's Kohn–Sham level without a hole, and its final-state part is the rest, which is negative where the hole is better screened. Satellites, multiplets and vibrations are left out.", "method": "Plane-wave PAW DFT in VASP 6.6.1, in r²SCAN, HSE06 and PBEsol, all on that one structure, with a cutoff of 450 eV, real-space projectors, Gaussian smearing of 0.05 eV, the Γ point, and the Coulomb kernel cut off across the vacuum. The PAW files are O, Y_sv, H, Hf_sv_GW and Cl_GW. Each energy is the difference of two self-consistent total energies, with and without the hole (ΔSCF). The hole is spherical and has no spin, and the rest of the core is frozen. The runs have no spin. The electron leaves the slab. Our own classical correction turns the thin slab, with a hole in every cell, into a thick solid with one hole. It treats the hole as a charge in a layered dielectric (after Komsa and Pasquarello, Phys. Rev. Lett. 110, 095505, 2013), whose permittivity is the slab's own answer to a field in r²SCAN. With a hole the bands' fillings are held, with few or no empty bands, so VASP's warnings of too few bands and of their order are expected. The energy is minimised until a step gains under 3 meV, or for at most 16 steps (twice, if those still gain over 30), in PBEsol from the ground state's orbitals, and then in each other functional from the last one's. That aims at the state which grows out of the ground state, though where the hole pulls an empty level down, electrons can drift into it. Charges are Bader's, from critic2, and count the hole's own. They're only a rough guide to a shift, since a hole makes its atom's basin swell, and the border between two atoms of one element moves easily. So a species' gain of Bader electrons overstates what the hole draws from the slab, most of all where its atom is bonded to the surface. A bond here is a distance within about 0.4 Å of the sum of two covalent radii.", "scale": "The calculation gives only differences, so each functional is made to match one measured line of each element, which no shift depends on: Hf 4f7/2 at 14.2 eV from the Fermi level in hafnium (as given by the X-Ray Data Booklet), with HSE06 made to match r²SCAN on HfCl4 gas instead; Cl 2p3/2 at 207.39 eV in HCl gas (as given by Beach, 1985); Y 3d5/2 at 155.8 eV from the Fermi level in yttrium (as given by the X-Ray Data Booklet), with HSE06 made to match r²SCAN on YCp3 gas instead; O 1s at 539.9 eV in H2O gas (as given by Ozaki et al., 2016). ", "known_errors": "Our lab check was on OH, water and small molecules on oxides, half of them on TiO₂. r²SCAN missed 14 measured shifts between two lines of one element in one sample by 0.30 eV on average, or 11% of their mean size (HSE06 by 0.31 eV and PBEsol by 0.29 eV), and by 1.1 at most, and had the right sign in 14 of the 14 of 0.2 eV or more. It missed 4 distances between lines of unlike elements by 0.34 eV on average, or 0.16% (HSE06 by 0.26 eV and PBEsol by 0.53 eV), and by 0.5 at most. That met our own marks. It had no case like this one, with such a species on this sort of substrate, so these values' errors may be larger. A transition metal's own line in a compound is less sure: r²SCAN missed 6 measured shifts of Ti, Cr, Fe and Co between gases by 0.45 eV on average, or 18% (HSE06 by 0.30 eV). The scale of Hf and Y is set in a metallic crystal, and carries over to other materials less well. On such scales r²SCAN's binding energies of gases were off from measurements by -0.1 to +0.1 eV for Sn, -1.2 to -0.3 eV for Ti, -1.1 to -0.3 eV for Cr, +0.3 to +0.4 eV for Fe and +0.2 to +0.9 eV for Co (at most 0.3%), and no other element was tested. A distance between such a line and another element's has that error too, and shifts between like compounds should be surer. On the molecules by which we chose the PAW files, r²SCAN's shifts differed on average from those of all-electron PySCF, whose whole core relaxes, by 0.04 eV for Hf (2%; 3 molecules; 0.25 eV in the final-state part alone), 0.09 eV for Cl (3%; 7 molecules; 0.03 eV in the final-state part alone), 0.01 eV for Y (1%; 3 molecules; 0.03 eV in the final-state part alone) and 0.03 eV for O (2%; 8 molecules; 0.05 eV in the final-state part alone). In tests on a few insulators and semiconductors, a line moved by 0.03 eV on average and 0.16 at most with the holes twice as far apart, at the same coverage (21 holes, in PBEsol); by 0.03 eV on average and 0.10 at most with a thicker slab (9 holes, in PBEsol); by 0.01 eV on average and 0.08 at most with a finer k-mesh (15 holes, in PBEsol); by 0.03 eV on average and 0.13 at most with a cutoff of 600 eV and exact projectors (9 holes, in r²SCAN). Between our thin slabs of one compound, the distance of the substrate's own lines from each other varies by up to about 0.4 eV (0.7 in SrTiO₃). No shift of a surface species from a free molecule was checked against measurements, and such a one also has the error of the face's vacuum level. The lines are for this coverage, and include the field of the species in the other cells. In three PBEsol tests outside metals, a quarter of the coverage moved a line by 0.14 to 0.37 eV, or 14 to 27% of the species' change to the vacuum level. A line also depends on its structure: bonds 0.02 Å shorter moved one molecule's Hf 4f by 0.22 eV.", "doubts_on_the_structure": ["Each line's atom is described by its bonds in the structure that was used."], "substrate": {"about": "Its own lines are of a hole on one atom near the clean slab's middle, which is only 4 Å under its outermost atoms, moved by their initial-state shifts to the mean of that element's atoms there.", "binding_energy_eV": {"Y 3d5/2": {"r²SCAN": 159.92, "HSE06": 160.01, "PBEsol": 159.85}, "O 1s": {"r²SCAN": 532.89, "HSE06": 532.81, "PBEsol": 533.15}}, "standard_deviation_of_those_atoms'_levels_in_r²SCAN_eV": {"Y": 0.16, "O": 0.09}, "electronic_permittivity_in_the_slab's_middle_in_r²SCAN": 3.9, "change_of_the_vacuum_level_from_the_clean_face's_in_r²SCAN_eV": 1.07}, "lines": [{"line": "Hf 4f7/2", "atom": "Hf1", "which_is": "Hf in Cl3Hf, bonded to 3 Cl, and to 2 O of the surface", "atoms_like_it_with_itself": 1, "bond_lengths_ang": {"Cl": [2.41, 2.55, 2.59], "surface O": [1.91, 1.94]}, "height_over_the_clean_face's_outermost_heavy_atom_ang": 1.2, "binding_energy_eV": {"r²SCAN": 20.35, "HSE06": 20.33, "PBEsol": 20.01}, "shifts": [{"from": "free HfCl4's Hf bonded to 4 Cl", "eV": {"r²SCAN": -3.92, "HSE06": -3.94, "PBEsol": -3.88}, "initial-state_part_in_r²SCAN_eV": -2.88, "final-state_part_in_r²SCAN_eV": -1.04}], "in_r²SCAN": {"bader_charge_without_and_with_the_hole_e": [2.4, 2.46], "species'_gain_of_bader_electrons_with_the_hole": 0.53, "correction_for_the_hole's_images_already_included_eV": 1.86}}, {"line": "Cl 2p3/2", "atom": "Cl2", "which_is": "Cl in Cl3Hf, bonded to Hf, and to Y of the surface", "atoms_like_it_with_itself": 1, "bond_lengths_ang": {"Hf": [2.59], "surface Y": [3.09]}, "hydrogen_bonds": ["accepted from O, 2.49 Å from the H"], "height_over_the_clean_face's_outermost_heavy_atom_ang": 1.9, "binding_energy_eV": {"r²SCAN": 202.16, "HSE06": 202.15, "PBEsol": 202.2}, "shifts": [{"from": "free HfCl4's Cl bonded to Hf", "eV": {"r²SCAN": -3.97, "HSE06": -4.0, "PBEsol": -3.94}, "initial-state_part_in_r²SCAN_eV": -2.94, "final-state_part_in_r²SCAN_eV": -1.03}], "in_r²SCAN": {"bader_charge_without_and_with_the_hole_e": [-0.77, 0.01], "species'_gain_of_bader_electrons_with_the_hole": 0.23, "correction_for_the_hole's_images_already_included_eV": 1.95}}, {"line": "Cl 2p3/2", "atom": "Cl3", "which_is": "Cl in Cl3Hf, bonded to Hf, and to Y of the surface", "atoms_like_it_with_itself": 1, "bond_lengths_ang": {"Hf": [2.55], "surface Y": [2.96]}, "height_over_the_clean_face's_outermost_heavy_atom_ang": 1.0, "binding_energy_eV": {"r²SCAN": 202.83, "HSE06": 202.82, "PBEsol": 202.83}, "shifts": [{"from": "free HfCl4's Cl bonded to Hf", "eV": {"r²SCAN": -3.3, "HSE06": -3.33, "PBEsol": -3.31}, "initial-state_part_in_r²SCAN_eV": -2.18, "final-state_part_in_r²SCAN_eV": -1.12}], "in_r²SCAN": {"bader_charge_without_and_with_the_hole_e": [-0.75, 0.0], "species'_gain_of_bader_electrons_with_the_hole": 0.19, "correction_for_the_hole's_images_already_included_eV": 1.87}}, {"line": "Cl 2p3/2", "atom": "Cl4", "which_is": "Cl in Cl3Hf, bonded to Hf", "atoms_like_it_with_itself": 1, "bond_lengths_ang": {"Hf": [2.41]}, "hydrogen_bonds": ["accepted from O, 2.34 Å from the H"], "height_over_the_clean_face's_outermost_heavy_atom_ang": 2.5, "binding_energy_eV": {"r²SCAN": 203.01, "HSE06": 203.02, "PBEsol": 203.03}, "shifts": [{"from": "free HfCl4's Cl bonded to Hf", "eV": {"r²SCAN": -3.12, "HSE06": -3.13, "PBEsol": -3.11}, "initial-state_part_in_r²SCAN_eV": -2.2, "final-state_part_in_r²SCAN_eV": -0.92}], "in_r²SCAN": {"bader_charge_without_and_with_the_hole_e": [-0.69, 0.07], "species'_gain_of_bader_electrons_with_the_hole": 0.22, "correction_for_the_hole's_images_already_included_eV": 2.02}}, {"line": "Y 3d5/2", "atom": "Y5", "which_is": "surface Y bonded to 6 O, and to Cl of the species", "atoms_like_it_with_itself": 1, "bond_lengths_ang": {"O": [2.16, 2.24, 2.27, 2.31, 2.43, 2.54], "species Cl": [2.96]}, "height_over_the_clean_face's_outermost_heavy_atom_ang": -1.6, "binding_energy_eV": {"r²SCAN": 160.16, "HSE06": 160.25, "PBEsol": 160.03}, "shifts": [{"from": "the substrate's own line", "eV": {"r²SCAN": 0.24, "HSE06": 0.24, "PBEsol": 0.17}, "initial-state_part_in_r²SCAN_eV": 0.3, "final-state_part_in_r²SCAN_eV": -0.06}], "in_r²SCAN": {"bader_charge_without_and_with_the_hole_e": [2.17, 2.48], "correction_for_the_hole's_images_already_included_eV": 1.67}}, {"line": "Y 3d5/2", "atom": "Y6", "which_is": "surface Y bonded to 6 O, and to Cl of the species", "atoms_like_it_with_itself": 1, "bond_lengths_ang": {"O": [2.24, 2.29, 2.3, 2.35, 2.47, 2.47], "species Cl": [3.09]}, "height_over_the_clean_face's_outermost_heavy_atom_ang": -1.2, "binding_energy_eV": {"r²SCAN": 160.67, "HSE06": 160.79, "PBEsol": 160.54}, "shifts": [{"from": "the substrate's own line", "eV": {"r²SCAN": 0.75, "HSE06": 0.78, "PBEsol": 0.68}, "initial-state_part_in_r²SCAN_eV": 0.76, "final-state_part_in_r²SCAN_eV": -0.01}], "in_r²SCAN": {"bader_charge_without_and_with_the_hole_e": [2.24, 2.55], "correction_for_the_hole's_images_already_included_eV": 1.69}}, {"line": "O 1s", "atom": "O7", "which_is": "surface O bonded to 3 Y, and to Hf of the species", "atoms_like_it_with_itself": 1, "bond_lengths_ang": {"Y": [2.33, 2.43, 2.47], "species Hf": [1.94]}, "height_over_the_clean_face's_outermost_heavy_atom_ang": -0.5, "binding_energy_eV": {"r²SCAN": 534.09, "HSE06": 534.05, "PBEsol": 534.25}, "shifts": [{"from": "the substrate's own line", "eV": {"r²SCAN": 1.2, "HSE06": 1.25, "PBEsol": 1.1}, "initial-state_part_in_r²SCAN_eV": 0.98, "final-state_part_in_r²SCAN_eV": 0.22}], "in_r²SCAN": {"bader_charge_without_and_with_the_hole_e": [-1.34, -0.81], "correction_for_the_hole's_images_already_included_eV": 1.79}}, {"line": "O 1s", "atom": "O8", "which_is": "surface O bonded to 2 Y, and to Hf of the species", "atoms_like_it_with_itself": 1, "bond_lengths_ang": {"Y": [2.52, 2.54], "species Hf": [1.91]}, "height_over_the_clean_face's_outermost_heavy_atom_ang": 0.3, "binding_energy_eV": {"r²SCAN": 533.17, "HSE06": 533.12, "PBEsol": 533.35}, "shifts": [{"from": "the substrate's own line", "eV": {"r²SCAN": 0.28, "HSE06": 0.31, "PBEsol": 0.21}, "initial-state_part_in_r²SCAN_eV": 0.22, "final-state_part_in_r²SCAN_eV": 0.06}], "in_r²SCAN": {"bader_charge_without_and_with_the_hole_e": [-1.29, -0.78], "correction_for_the_hole's_images_already_included_eV": 1.83}}, {"line": "Y 3d5/2", "atom": "Y9", "which_is": "surface Y bonded to 5 O", "atoms_like_it_with_itself": 1, "bond_lengths_ang": {"O": [2.17, 2.19, 2.27, 2.28, 2.3]}, "height_over_the_clean_face's_outermost_heavy_atom_ang": -1.4, "binding_energy_eV": {"r²SCAN": 160.28, "HSE06": 160.39, "PBEsol": 160.18}, "shifts": [{"from": "the substrate's own line", "eV": {"r²SCAN": 0.36, "HSE06": 0.37, "PBEsol": 0.33}, "initial-state_part_in_r²SCAN_eV": 0.32, "final-state_part_in_r²SCAN_eV": 0.04}], "in_r²SCAN": {"bader_charge_without_and_with_the_hole_e": [2.2, 2.5], "correction_for_the_hole's_images_already_included_eV": 1.65}}], "agreement_of_the_functionals": {"shifts_whose_sign_they_agree_on": 9, "shifts_whose_sign_they_disagree_on": 0, "their_mean_span": "0.07 eV, or 4% of the shifts' mean size"}, "clean_face's_top_atoms'_binding_energies_in_r²SCAN_eV": ["O bonded to H and 3 Y, 0.0 Å deep: 535.30", "O bonded to H and 3 Y, 0.1 Å deep: 535.96", "Y bonded to 6 O, 1.6 Å deep: 160.32", "O bonded to 3 Y, 0.6 Å deep: 532.53", "Y bonded to 5 O, 1.2 Å deep: 160.03", "O bonded to 4 Y, 1.8 Å deep: 532.79"], "structure": {"about": "In Å, with z along the outward normal. The atoms with lines are numbered, and the rest of the species and the slab's nearest atoms follow.", "cell_ang": [[14.966, 0.0, 0.0], [-7.483, 12.961, 0.0], [0.0, 0.0, 23.0]], "atoms": ["Hf1 0.00 0.00 0.00", "Cl2 2.07 1.38 0.72", "Cl3 1.71 -1.87 -0.19", "Cl4 -1.57 1.20 1.37", "Y5 0.43 -1.29 -2.78", "Y6 2.54 1.73 -2.32", "O7 0.30 0.89 -1.70", "O8 -1.20 -1.24 -0.83", "Y9 -1.35 -4.80 -2.52", "O 0.43 -3.43 -3.02", "O 0.36 -6.03 -1.98", "O -1.29 -5.04 -4.70", "O 0.65 -1.33 -5.01", "O 4.40 2.59 -3.22", "O 2.52 -0.45 -3.05", "O -3.21 -5.95 -1.95", "O -2.95 -3.31 -3.13", "O 2.23 3.97 -1.97", "O -1.65 -0.49 -3.40", "Y -1.59 1.77 -2.74", "H -3.06 1.02 -0.43", "O 2.06 1.88 -4.62", "O 4.49 0.65 -1.24", "H 4.19 0.57 -0.33", "Y -3.31 -1.35 -2.20", "O -3.34 0.91 -1.35", "O -1.26 3.74 -1.86", "Y 0.27 -3.52 -5.35", "Y -1.34 -0.38 -5.56", "Y -3.23 -3.85 -5.31", "Y 2.60 -0.21 -5.32", "Y 4.24 4.81 -2.30", "Y 2.20 -4.93 -2.67"]}, "run_times": ["the ground state of a slab in VASP, in PBEsol and then r²SCAN and then HSE06, with its answer to a field (141 atoms): 7,818 s on 16 vCPUs (AMD EPYC).", "a core hole of a slab in VASP, in PBEsol and then r²SCAN and then HSE06, 9 runs (141 atoms): 2,990 to 4,615 s each on 16 vCPUs (AMD EPYC, Intel Xeon)."]}